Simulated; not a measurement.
{"material": "amorphous Ta₀.₆Nb₀.₄O₂.₅ on Si₃Ge", "family": "amorphous insulators on silicon, germanium and other cubic channels", "design": {"channel": "Si3Ge", "host": "Ta", "guest": "Nb", "share": 0.4, "nitrogen": 0}, "what": "one cell of amorphous Ta₀.₆Nb₀.₄O₂.₅", "formula": "Nb11Ta17O70", "method": "Quenched from the melt with the learned potential PET-MAD, which also gave the vibrations, and relaxed with its cell in r²SCAN (our DFT code). The gap with vibrations is from one snapshot, so its difference from the gap at rest is noisy. A gap is at Γ. It passes over one filled level for every 20 anions, and up to as many empty ones that are spread over fewer than ten atoms. The optical permittivity is from r²SCAN in VASP.", "check_against_measurements": {"summary": "This method failed its check, against internal photoemission from one group on 12 channels and photoemission from seven groups on silicon. Between channels, a change in the insulator's conduction edge over the channel's valence edge was 0.68 eV off (root mean square), where 0.5 was allowed and predicting no change gives 0.70. A change of insulator was 0.69 eV off for electrons, against 0.64, and 0.87 for holes, against 0.92. Without silica, both were about twice as far off as predicting no change. Against internal photoemission, the conduction edges of insulators other than silica lay 0.5 eV too low on silicon, on average, and 0.5 eV too high on germanium. Barriers for holes were 0.7 eV too high on average, and Al₂O₃'s and HfO₂'s on silicon 0.9 to 2.3 eV too high. Nine of the alloy channels weren't compared, SiGe among them. The channel's gap, which the barrier for electrons subtracts, is unchecked, as are the density, the permittivity and the bonds.", "properties": {}}, "caveats": ["By our own rule, a cell is partly crystallised if its cations' strongest Bragg peak is over half a perfect crystal's. Glassy ones have 0.15 to 0.4 of it, and some lie between.", "The hybrid's gaps of these glasses can miss those of real films by about 2 eV either way. Silica's is 9.9 eV against a measured 8.9 (Afanas'ev and Stesmans, 2000)."], "quench_ps": 13.8, "partly_crystallised": false, "density_g_cm3": 5.389, "optical_permittivity_zz": 3.772, "gap_ev": {"r2scan": 3.568, "hse06": 4.594, "dielectric_dependent_pbe0": 5.497, "dielectric_dependent_pbe0_with_vibrations": 5.358}, "cations": {"Nb": {"anions_around": 5.545, "median_bond_angstrom": 1.929}, "Ta": {"anions_around": 5.353, "median_bond_angstrom": 1.943}}, "largest_force_left_ev_angstrom": 0.035, "structure_from_learned_potential": {"lattice_angstrom": [[11.677, 0.0, 0.0], [0.0, 11.677, 0.0], [0.0, 0.0, 11.677]], "sites_fractional": [["O", 0.8, 0.7038, 0.1499], ["O", 0.1974, 0.4604, 0.1132], ["O", 0.1349, 0.3729, 0.3044], ["O", 0.1561, 0.9621, 0.2874], ["Ta", 0.8404, 0.5821, 0.0001], ["O", 0.4449, 0.6738, 0.8623], ["O", 0.9464, 0.7429, 0.6887], ["Ta", 0.4749, 0.5553, 0.2211], ["O", 0.5399, 0.2664, 0.9141], ["O", 0.0178, 0.9385, 0.5496], ["Nb", 0.0076, 0.248, 0.3058], ["O", 0.49, 0.1471, 0.7474], ["O", 0.8912, 0.1757, 0.226], ["O", 0.203, 0.8865, 0.0309], ["O", 0.9689, 0.5333, 0.3432], ["Nb", 0.249, 0.6528, 0.4525], ["Nb", 0.8422, 0.2913, 0.1056], ["Ta", 0.0682, 0.5275, 0.2196], ["O", 0.0976, 0.6929, 0.1834], ["Ta", 0.2439, 0.0631, 0.3744], ["O", 0.6809, 0.2662, 0.1315], ["O", 0.7179, 0.8954, 0.1232], ["O", 0.2359, 0.0352, 0.5284], ["Nb", 0.1893, 0.4739, 0.9408], ["O", 0.2262, 0.1233, 0.9358], ["O", 0.133, 0.2014, 0.1604], ["O", 0.7479, 0.1337, 0.7287], ["O", 0.3398, 0.7898, 0.4719], ["O", 0.5439, 0.8932, 0.7679], ["O", 0.5885, 0.8095, 0.9777], ["O", 0.632, 0.3, 0.6382], ["O", 0.5567, 0.4601, 0.8153], ["Nb", 0.2758, 0.326, 0.2242], ["O", 0.8803, 0.624, 0.5245], ["O", 0.3954, 0.4195, 0.2762], ["O", 0.3655, 0.2672, 0.1021], ["O", 0.92, 0.2193, 0.9921], ["O", 0.9736, 0.5594, 0.085], ["O", 0.3023, 0.2104, 0.332], ["O", 0.9207, 0.7824, 0.3589], ["Ta", 0.705, 0.9633, 0.4618], ["Nb", 0.5901, 0.9774, 0.0489], ["Nb", 0.0831, 0.0798, 0.5925], ["O", 0.437, 0.9472, 0.9959], ["O", 0.0861, 0.1428, 0.4057], ["O", 0.6106, 0.0096, 0.5926], ["O", 0.1929, 0.4358, 0.7722], ["O", 0.3852, 0.9878, 0.3419], ["Ta", 0.7938, 0.2246, 0.5998], ["Ta", 0.8579, 0.8477, 0.2253], ["O", 0.9641, 0.3734, 0.183], ["O", 0.9029, 0.5542, 0.858], ["O", 0.9462, 0.1714, 0.6126], ["O", 0.5794, 0.8737, 0.4135], ["O", 0.9874, 0.897, 0.1576], ["O", 0.1231, 0.046, 0.7388], ["O", 0.5328, 0.8196, 0.2037], ["Ta", 0.6094, 0.0457, 0.7462], ["Nb", 0.9911, 0.7076, 0.8372], ["O", 0.3047, 0.8924, 0.8199], ["O", 0.1238, 0.6128, 0.9012], ["O", 0.5369, 0.1058, 0.1271], ["Nb", 0.5297, 0.2657, 0.0678], ["O", 0.0793, 0.8402, 0.843], ["O", 0.6251, 0.5961, 0.2315], ["O", 0.2895, 0.5332, 0.5471], ["O", 0.3021, 0.805, 0.235], ["Nb", 0.2218, 0.3929, 0.628], ["O", 0.4243, 0.6489, 0.3406], ["O", 0.6612, 0.6066, 0.9897], ["O", 0.0747, 0.4625, 0.5648], ["O", 0.8328, 0.3858, 0.5941], ["O", 0.6513, 0.0352, 0.9172], ["O", 0.1725, 0.2487, 0.603], ["Ta", 0.5034, 0.5432, 0.942], ["O", 0.456, 0.6427, 0.0873], ["Ta", 0.9518, 0.7785, 0.5256], ["O", 0.5224, 0.4357, 0.0818], ["Ta", 0.0924, 0.1826, 0.0057], ["O", 0.3502, 0.4765, 0.9344], ["O", 0.8014, 0.8661, 0.5371], ["O", 0.8854, 0.7478, 0.945], ["O", 0.9213, 0.3262, 0.4101], ["O", 0.7959, 0.4291, 0.0317], ["Ta", 0.4434, 0.8366, 0.8747], ["Ta", 0.1681, 0.9707, 0.8863], ["Ta", 0.4327, 0.8322, 0.341], ["Ta", 0.5179, 0.3147, 0.7421], ["O", 0.2003, 0.5794, 0.3241], ["Nb", 0.6366, 0.7311, 0.1135], ["O", 0.1073, 0.7171, 0.5019], ["O", 0.7877, 0.962, 0.3197], ["O", 0.1078, 0.3344, 0.9432], ["O", 0.75, 0.1324, 0.4781], ["Ta", 0.9336, 0.4752, 0.4991], ["O", 0.0358, 0.0353, 0.9653], ["Ta", 0.1569, 0.8404, 0.1742], ["O", 0.3869, 0.3535, 0.6645]]}, "structure_after_r2scan": {"lattice_angstrom": [[11.375, 0.074, -0.264], [0.074, 11.758, 0.186], [-0.264, 0.186, 12.031]], "sites_fractional": [["O", 0.797, 0.7237, 0.1864], ["O", 0.1816, 0.4585, 0.1036], ["O", 0.1315, 0.372, 0.2949], ["O", 0.1558, 0.9654, 0.2897], ["Ta", 0.8331, 0.566, 0.9713], ["O", 0.4466, 0.6775, 0.8671], ["O", 0.9798, 0.736, 0.6833], ["Ta", 0.4734, 0.5501, 0.2162], ["O", 0.54, 0.267, 0.9197], ["O", 0.0372, 0.937, 0.5522], ["Nb", 0.0032, 0.2495, 0.3036], ["O", 0.5049, 0.1542, 0.745], ["O", 0.8849, 0.1779, 0.2251], ["O", 0.2025, 0.8925, 0.0461], ["O", 0.9631, 0.5364, 0.331], ["Nb", 0.2646, 0.6385, 0.4388], ["Nb", 0.8316, 0.2954, 0.1032], ["Ta", 0.061, 0.5312, 0.212], ["O", 0.0882, 0.6956, 0.1755], ["Ta", 0.246, 0.0619, 0.3757], ["O", 0.6714, 0.2799, 0.1448], ["O", 0.7104, 0.9089, 0.1322], ["O", 0.249, 0.0418, 0.5298], ["Nb", 0.1835, 0.4715, 0.9327], ["O", 0.223, 0.1138, 0.9501], ["O", 0.1232, 0.2049, 0.155], ["O", 0.7588, 0.1306, 0.7243], ["O", 0.3659, 0.7663, 0.4809], ["O", 0.5361, 0.8984, 0.7723], ["O", 0.5807, 0.8141, 0.9941], ["O", 0.6467, 0.3141, 0.6582], ["O", 0.5635, 0.4661, 0.8302], ["Nb", 0.267, 0.3226, 0.2138], ["O", 0.8934, 0.6309, 0.5149], ["O", 0.3903, 0.4137, 0.2638], ["O", 0.3548, 0.2718, 0.0919], ["O", 0.9078, 0.2129, 0.0015], ["O", 0.9481, 0.5671, 0.0821], ["O", 0.3047, 0.2014, 0.3157], ["O", 0.9389, 0.8037, 0.3635], ["Ta", 0.7095, 0.9634, 0.4718], ["Nb", 0.5939, 0.9848, 0.0349], ["Nb", 0.0981, 0.077, 0.5967], ["O", 0.4362, 0.9629, 0.9787], ["O", 0.0885, 0.1454, 0.4044], ["O", 0.6181, 0.9988, 0.6], ["O", 0.182, 0.442, 0.768], ["O", 0.3876, 0.9776, 0.3526], ["Ta", 0.799, 0.2266, 0.5996], ["Ta", 0.8553, 0.8686, 0.2376], ["O", 0.9497, 0.3793, 0.1771], ["O", 0.9219, 0.5397, 0.85], ["O", 0.9547, 0.1698, 0.6054], ["O", 0.5889, 0.8677, 0.422], ["O", 0.9821, 0.9112, 0.1591], ["O", 0.1312, 0.0399, 0.7431], ["O", 0.5366, 0.7996, 0.2224], ["Ta", 0.619, 0.0444, 0.7463], ["Nb", 0.9892, 0.7067, 0.8349], ["O", 0.2865, 0.8767, 0.8296], ["O", 0.1283, 0.618, 0.9058], ["O", 0.5401, 0.1077, 0.1147], ["Nb", 0.5212, 0.267, 0.0682], ["O", 0.0577, 0.8405, 0.8735], ["O", 0.6294, 0.5836, 0.2294], ["O", 0.2946, 0.5177, 0.536], ["O", 0.2917, 0.7986, 0.2587], ["Nb", 0.2227, 0.3932, 0.6329], ["O", 0.4232, 0.6341, 0.3378], ["O", 0.6603, 0.6101, 0.0009], ["O", 0.0763, 0.4577, 0.5513], ["O", 0.8337, 0.3884, 0.5753], ["O", 0.6673, 0.034, 0.9106], ["O", 0.1815, 0.2479, 0.6124], ["Ta", 0.5035, 0.5461, 0.9479], ["O", 0.4484, 0.643, 0.0885], ["Ta", 0.9742, 0.7786, 0.5224], ["O", 0.5162, 0.4383, 0.0817], ["Ta", 0.0824, 0.183, 0.0036], ["O", 0.3449, 0.4774, 0.9327], ["O", 0.8181, 0.8664, 0.5389], ["O", 0.8519, 0.7281, 0.9134], ["O", 0.9191, 0.3304, 0.399], ["O", 0.7834, 0.4136, 0.9972], ["Ta", 0.4395, 0.8396, 0.8759], ["Ta", 0.1612, 0.9712, 0.8971], ["Ta", 0.4373, 0.823, 0.3523], ["Ta", 0.5304, 0.3222, 0.7552], ["O", 0.1973, 0.5726, 0.3146], ["Nb", 0.6387, 0.7307, 0.1285], ["O", 0.1271, 0.7147, 0.4894], ["O", 0.7841, 0.9755, 0.3313], ["O", 0.1032, 0.3272, 0.9349], ["O", 0.7405, 0.1387, 0.4872], ["Ta", 0.9318, 0.4789, 0.4842], ["O", 0.0214, 0.041, 0.9495], ["Ta", 0.1482, 0.8433, 0.1801], ["O", 0.3912, 0.3612, 0.6808]]}, "run_times": ["r²SCAN and HSE06 on the channel's crystal in our DFT code (8 atoms): 120 s on 16 vCPUs (Intel Xeon).", "melt, quench and vibrations of the glass with PET-MAD, 6 runs (98 atoms): 1,461 to 2,230 s each on 4 vCPUs (AMD EPYC).", "r²SCAN relaxation of the glass in our DFT code, 6 runs (98 atoms): 199 to 407 s each on 16 vCPUs (AMD EPYC).", "levels of the glass in our DFT code, once with HSE06 and twice with dielectric-dependent PBE0, 6 runs (98 atoms): 219 to 662 s each on 16 vCPUs (AMD EPYC, Intel Xeon).", "melt and quench of the insulator on the channel with PET-MAD, 10 runs (216 atoms): 791 to 1,218 s each on 16 vCPUs (AMD EPYC, Intel Xeon).", "r²SCAN relaxation of the stack in our DFT code, 10 runs (216 atoms): 225 to 637 s each on 16 vCPUs (AMD EPYC, Intel Xeon)."]}